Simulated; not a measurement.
{"formula": "Sc2O3", "space_group": "Pnma", "property": "Raman spectrum", "method": {"name": "harmonic modes at Γ, from force constants, Born charges and Raman tensors by perturbation theory in r²SCAN, with Placzek's formula for a powder's areas at 532 nm and 300 K, off resonance", "program": "The DFT code, with our own scripts for the modes, their symmetries and their areas", "known_error": "In our tests on 40 insulators, half of 110 measured Raman lines were met within 1.4%, and nine in ten within 7%; the line of largest area was the one that is measured strongest in 8 of 10 crystals (whose spectra we took from memory), and no efficiency was set against a measured one."}, "notes": ["Strongest means of largest area. Widths aren't calculated, and a narrow line may stand taller.", "Only a few kinds of bond are examined in naming a mode's motion, so it may also stretch others.", "The remaining notes are on the crystal's structure and ground state.", "The gap in r²SCAN is typically 20 to 30% too narrow, by our tests."], "caution": "Some of these results are doubtful; see the notes after them.", "values": {"lines_allowed_by_symmetry": 30, "strongest_line_cm-1": 421, "strongest_line_percent_of_area": 22, "strongest_line_efficiency_1e-9_per_cm_per_sr": 120, "total_efficiency_1e-9_per_cm_per_sr": 550, "lines": [{"frequency_cm-1": 97, "symmetry": "Ag", "area_percent_of_strongest": 27, "kinetic_energy_and_motion": "Sc 83%, O 17%"}, {"frequency_cm-1": 101, "symmetry": "B1g", "area_percent_of_strongest": 2, "kinetic_energy_and_motion": "Sc 80%, O 20%"}, {"frequency_cm-1": 112, "symmetry": "B3g", "area_percent_of_strongest": "<1", "kinetic_energy_and_motion": "Sc 89%"}, {"frequency_cm-1": 165, "symmetry": "B2g", "area_percent_of_strongest": "<1", "kinetic_energy_and_motion": "Sc 64%, O 36%"}, {"frequency_cm-1": 179, "symmetry": "Ag", "area_percent_of_strongest": 4, "kinetic_energy_and_motion": "Sc 72%, O 28%"}, {"frequency_cm-1": 218, "symmetry": "B2g", "area_percent_of_strongest": 4, "kinetic_energy_and_motion": "Sc 66%, O 34%"}, {"frequency_cm-1": 222, "symmetry": "B3g", "area_percent_of_strongest": 11, "kinetic_energy_and_motion": "Sc 89%"}, {"frequency_cm-1": 226, "symmetry": "Ag", "area_percent_of_strongest": 10, "kinetic_energy_and_motion": "Sc 81%, O 19%"}, {"frequency_cm-1": 228, "symmetry": "B1g", "area_percent_of_strongest": 18, "kinetic_energy_and_motion": "Sc 92%"}, {"frequency_cm-1": 314, "symmetry": "Ag", "area_percent_of_strongest": 55, "kinetic_energy_and_motion": "O 73%, Sc 27%"}, {"frequency_cm-1": 316, "symmetry": "B2g", "area_percent_of_strongest": "<1", "kinetic_energy_and_motion": "O 56%, Sc 44%"}, {"frequency_cm-1": 338, "symmetry": "B1g", "area_percent_of_strongest": 5, "kinetic_energy_and_motion": "O 79%, Sc 21%; stretches Sc–O"}, {"frequency_cm-1": 339, "symmetry": "B2g", "area_percent_of_strongest": "<1", "kinetic_energy_and_motion": "Sc 91%"}, {"frequency_cm-1": 345, "symmetry": "B3g", "area_percent_of_strongest": 14, "kinetic_energy_and_motion": "O 88%; stretches Sc–O"}, {"frequency_cm-1": 357, "symmetry": "Ag", "area_percent_of_strongest": 35, "kinetic_energy_and_motion": "O 79%, Sc 21%; stretches Sc–O"}, {"frequency_cm-1": 382, "symmetry": "B2g", "area_percent_of_strongest": 12, "kinetic_energy_and_motion": "Sc 67%, O 33%"}, {"frequency_cm-1": 386, "symmetry": "B1g", "area_percent_of_strongest": "<1", "kinetic_energy_and_motion": "O 99%; stretches Sc–O"}, {"frequency_cm-1": 401, "symmetry": "B3g", "area_percent_of_strongest": 3, "kinetic_energy_and_motion": "O 99%; stretches Sc–O"}, {"frequency_cm-1": 415, "symmetry": "B2g", "area_percent_of_strongest": 3, "kinetic_energy_and_motion": "O 93%; stretches Sc–O"}, {"frequency_cm-1": 421, "symmetry": "Ag", "area_percent_of_strongest": 100, "kinetic_energy_and_motion": "Sc 66%, O 34%"}, {"frequency_cm-1": 426, "symmetry": "Ag", "area_percent_of_strongest": 56, "kinetic_energy_and_motion": "O 73%, Sc 27%"}, {"frequency_cm-1": 469, "symmetry": "B3g", "area_percent_of_strongest": 4, "kinetic_energy_and_motion": "O 92%"}, {"frequency_cm-1": 476, "symmetry": "B1g", "area_percent_of_strongest": 49, "kinetic_energy_and_motion": "O 93%"}, {"frequency_cm-1": 477, "symmetry": "Ag", "area_percent_of_strongest": 9, "kinetic_energy_and_motion": "O 87%"}, {"frequency_cm-1": 505, "symmetry": "B2g", "area_percent_of_strongest": "<1", "kinetic_energy_and_motion": "O 98%"}, {"frequency_cm-1": 543, "symmetry": "B2g", "area_percent_of_strongest": 2, "kinetic_energy_and_motion": "O 69%, Sc 31%"}, {"frequency_cm-1": 569, "symmetry": "Ag", "area_percent_of_strongest": 13, "kinetic_energy_and_motion": "O 97%; stretches Sc–O"}, {"frequency_cm-1": 621, "symmetry": "Ag", "area_percent_of_strongest": 12, "kinetic_energy_and_motion": "O 93%; stretches Sc–O"}, {"frequency_cm-1": 631, "symmetry": "B2g", "area_percent_of_strongest": 2, "kinetic_energy_and_motion": "O 88%; stretches Sc–O"}, {"frequency_cm-1": 681, "symmetry": "B2g", "area_percent_of_strongest": 2, "kinetic_energy_and_motion": "O 84%, Sc 16%; stretches Sc–O"}], "optical_modes_by_where_symmetry_allows_them": {"Raman": "10Ag + 5B1g + 10B2g + 5B3g", "infrared": "9B1u + 4B2u + 9B3u", "neither Raman nor infrared": "5Au"}, "mean_electronic_permittivity": 5.15}, "measured": ["Measured on Sc2O3 (Ia-3): electronic permittivity 4 (square of refractive index).", "Measured on Sc2O3 (Ia-3): electronic permittivity 4 (from n squared)."], "structure": {"cell": {"a": 5.613, "b": 3.049, "c": 12.067}, "sites": [["Sc", "4c", 0.1781, 0.25, 0.1984], ["Sc", "4c", 0.2605, 0.25, 0.951], ["O", "4c", 0.026, 0.25, 0.3948], ["O", "4c", 0.1353, 0.25, 0.7797], ["O", "4c", 0.3647, 0.25, 0.5646]], "relaxed_in": "r²SCAN", "starting_structure": "a calculated one from the Materials Cloud three-dimensional crystals database, as copied in the data set Massive Atomic Diversity"}, "ground_state": {"method": "r²SCAN", "program": "dft", "energy_above_hull_meV_per_atom": 151, "magnetic_order": "none"}, "notes_on_the_results": {"notes": ["In the vibration at 421 cm⁻¹, with the largest move of an atom taken as 0.1 Å, the first-order changes of length include −0.10 to +0.11 Å for Sc–O (2.05 to 2.38 Å long, and changing most at 2.17).", "For the three strongest lines, the sites with at least 15% of the kinetic energy are: Sc2 (51%) in the Ag line at 421 cm⁻¹; O1 (39%), O3 (23%) and Sc1 (17%) in the Ag line at 426 cm⁻¹; O1 (28%), Sc2 (26%), O3 (23%) and O2 (22%) in the Ag line at 314 cm⁻¹. An element's sites are numbered in the structure's order.", "With a least direct gap of only 2.89 eV in r²SCAN, the Raman strengths are rough, and in our test a gap of 1.2 eV gave ZnO the wrong strongest line. They grow fast as a gap narrows, so any error in the gap shows in them, and a laser of 2.33 eV that is near the real gap, or above it, gives other strengths, by resonance.", "A separate calculation of its harmonic spectrum, by frozen waves, found no imaginary mode at its own wavevectors.", "The remaining notes are on the crystal's structure and ground state.", "The crystal lies 151 meV per atom above another structure of this formula, a measured one (COD 4501808) in space group Ia-3."]}, "run_times": {"this_property": ["r²SCAN DFPT Γ-point phonons, permittivity and Born charges with their ground state (20 atoms, 80 k-points, further k-points of its own for the field's response): 54 s on 16 vCPUs (AMD EPYC).", "r²SCAN DFPT Raman tensors and χ⁽²⁾ with their ground state (20 atoms, 64 k-points, further k-points of its own for the field's response): 51 s on 16 vCPUs (AMD EPYC).", "Together these used 28 vCPU-minutes."]}}